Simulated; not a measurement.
{"formula": "W3Te2Se4", "space_group": "P-6m2", "property": "lattice thermal conductivity", "of": {"temperature_K": 300}, "method": {"name": "harmonic phonons by finite displacements in r²SCAN+rVV10", "program": "Our DFT code for the forces and phonopy 4.13 for the interpolation, with our own scripts for the force constants and sums", "known_error": "In our tests of r²SCAN, 11 of 136 crystals with a measured structure had an imaginary mode, and in 7 crystals whose lowest mode was at 20i to 73i cm⁻¹, VASP's lay within 9 cm⁻¹ of it."}, "notes": ["The values leave out spin–orbit coupling.", "The remaining notes are on the crystal's structure and ground state.", "Without spin–orbit coupling, a narrow gap in r²SCAN+rVV10 of a compound of Sb, Te, Hg or Tl can be too wide as well as too narrow.", "With spin–orbit coupling a gap in r²SCAN+rVV10 is usually too narrow, so it needn't be nearer the real one than the gap without."], "caution": "Some of these results are doubtful; see the notes after them.", "structure": {"cell": {"a": 3.373, "c": 20.91}, "sites": [["W", "1a", 0, 0, 0], ["W", "2h", "1/3", "2/3", 0.3295], ["Te", "2h", "1/3", "2/3", 0.0893], ["Se", "2g", 0, 0, 0.251], ["Se", "2g", 0, 0, 0.4079]], "relaxed_in": "r²SCAN+rVV10", "starting_structure": "a calculated one from the Alexandria database"}, "values": {"conductivity_W_per_m_K": null}, "ground_state": {"method": "r²SCAN+rVV10", "program": "our DFT code", "energy_above_hull_meV_per_atom": 50, "magnetic_order": "none"}, "notes_on_the_results": {"notes": ["No conductivity was calculated, since the Boltzmann equation needs every phonon to be real.", "There are imaginary modes at 1 of the 4 wavevectors that were calculated. The lowest calculated mode is 8i cm⁻¹ at A. It has 50% of its kinetic energy on W, 34% on Se and 16% on Te, and moves the atoms mostly perpendicular to c. So the crystal would probably distort at 0 K, unless zero-point motion prevents it. Heat can make such a structure stable, which harmonic phonons can't show."]}, "run_times": {"this_property": ["Our DFT code, r²SCAN+rVV10 single point (9 atoms, 200 k-points): 21 s on 4 vCPUs (AMD EPYC).", "Our DFT code, r²SCAN+rVV10 single point, 33 runs: from 10 s (9 atoms, 200 k-points) to 37 s (18 atoms, 100 k-points) on 16 vCPUs, summing to 13 min.", "Our DFT code, r²SCAN DFPT permittivity and Born charges with their ground state (9 atoms, 162 k-points, further k-points of its own for the field's response): 37 s on 16 vCPUs (AMD EPYC).", "phonopy, phonon spectrum and thermal properties from given force constants (9 atoms): 2 s on 4 vCPUs (AMD EPYC).", "phonopy, phonon density of states from given force constants (9 atoms): 2 s on 4 vCPUs (AMD EPYC).", "Together these used 3.8 vCPU-hours."]}}